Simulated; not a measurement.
{"formula": "Y6AgSi2S14", "space_group": "P1", "property": "electric field gradients and quadrupole couplings", "method": {"name": "r²SCAN", "program": "dft", "known_error": "In our tests on 74 crystals, none a known magnet or with a U, 83 quadrupole couplings lay typically 10% from the measured ones, but small ones can be far off, and in four salts with nearly degenerate d orbitals Fe's Mössbauer splittings were mostly 1.6 to 3 times too large."}, "notes": ["The gradients are for atoms at rest. Vzz is the tensor's principal value of largest size. A coupling is the size of eQVzz/h, for the isotope's tabulated quadrupole moment Q (Stone, IAEA, INDC(NDS)-0833, 2021). A site's number counts its element's sites in the structure's order.", "The gradients are those of the magnetic state, whose order, uneven filling of the orbitals or slight distortion can give a site a gradient or an asymmetry that the structure's symmetry forbids. Where it makes a site's atoms differ, the largest is given. An NQR line leaves out the hyperfine field of that order, which would split it.", "The remaining notes are on the crystal's structure and ground state.", "r²SCAN can choose the wrong magnetic order, or give one to a crystal that really has none."], "caution": "Some of these results are doubtful; see the notes after them.", "values": {"sites": {"Ag": {"Vzz_1e21_V_per_m2": -5.9, "asymmetry": 0.29}, "Y1": {"Vzz_1e21_V_per_m2": -4.44, "asymmetry": 0.94}, "Y2": {"Vzz_1e21_V_per_m2": -5.41, "asymmetry": 0.61}, "Y3": {"Vzz_1e21_V_per_m2": 5.28, "asymmetry": 0.93}, "Y4": {"Vzz_1e21_V_per_m2": -5.47, "asymmetry": 0.58}, "Y5": {"Vzz_1e21_V_per_m2": -5.17, "asymmetry": 0.56}, "Y6": {"Vzz_1e21_V_per_m2": 4.85, "asymmetry": 0.7}, "Si1": {"Vzz_1e21_V_per_m2": -0.96, "asymmetry": 0.09}, "Si2": {"Vzz_1e21_V_per_m2": -1.09, "asymmetry": 0.31}, "S1": {"Vzz_1e21_V_per_m2": 9.26, "asymmetry": 0.07, "Vzz_axis": "along a (towards a neighbouring Si)", "isotope": "33S", "quadrupole_coupling_size_MHz": 15.5, "highest_NQR_line_MHz": 7.77}, "S2": {"Vzz_1e21_V_per_m2": 6.5, "asymmetry": 0.24, "Vzz_axis": "towards a neighbouring Ag", "isotope": "33S", "quadrupole_coupling_size_MHz": 10.9, "highest_NQR_line_MHz": 5.5}, "S3": {"Vzz_1e21_V_per_m2": 6.65, "asymmetry": 0.53, "Vzz_axis": "towards a neighbouring Ag", "isotope": "33S", "quadrupole_coupling_size_MHz": 11.2, "highest_NQR_line_MHz": 5.84}, "S4": {"Vzz_1e21_V_per_m2": 2.99, "asymmetry": 0.87, "Vzz_axis": "at 76° to its shortest bond (to Y)", "isotope": "33S", "quadrupole_coupling_size_MHz": 5.02, "highest_NQR_line_MHz": 2.81}, "S5": {"Vzz_1e21_V_per_m2": 9.69, "asymmetry": 0.23, "Vzz_axis": "towards a neighbouring Si", "isotope": "33S", "quadrupole_coupling_size_MHz": 16.3, "highest_NQR_line_MHz": 8.2}, "S6": {"Vzz_1e21_V_per_m2": 9.5, "asymmetry": 0.24, "Vzz_axis": "towards a neighbouring Si", "isotope": "33S", "quadrupole_coupling_size_MHz": 15.9, "highest_NQR_line_MHz": 8.04}, "S7": {"Vzz_1e21_V_per_m2": 9.31, "asymmetry": 0.29, "Vzz_axis": "towards a neighbouring Si", "isotope": "33S", "quadrupole_coupling_size_MHz": 15.6, "highest_NQR_line_MHz": 7.92}, "S8": {"Vzz_1e21_V_per_m2": 9.0, "asymmetry": 0.12, "Vzz_axis": "along a (towards a neighbouring Si)", "isotope": "33S", "quadrupole_coupling_size_MHz": 15.1, "highest_NQR_line_MHz": 7.57}, "S9": {"Vzz_1e21_V_per_m2": 2.72, "asymmetry": 0.87, "Vzz_axis": "at 70° to its shortest bond (to Y)", "isotope": "33S", "quadrupole_coupling_size_MHz": 4.56, "highest_NQR_line_MHz": 2.55}, "S10": {"Vzz_1e21_V_per_m2": 6.61, "asymmetry": 0.23, "Vzz_axis": "towards a neighbouring Ag", "isotope": "33S", "quadrupole_coupling_size_MHz": 11.1, "highest_NQR_line_MHz": 5.59}, "S11": {"Vzz_1e21_V_per_m2": 6.77, "asymmetry": 0.53, "Vzz_axis": "towards a neighbouring Ag", "isotope": "33S", "quadrupole_coupling_size_MHz": 11.4, "highest_NQR_line_MHz": 5.94}, "S12": {"Vzz_1e21_V_per_m2": 9.59, "asymmetry": 0.15, "Vzz_axis": "towards a neighbouring Si", "isotope": "33S", "quadrupole_coupling_size_MHz": 16.1, "highest_NQR_line_MHz": 8.08}, "S13": {"Vzz_1e21_V_per_m2": 9.84, "asymmetry": 0.17, "Vzz_axis": "towards a neighbouring Si", "isotope": "33S", "quadrupole_coupling_size_MHz": 16.5, "highest_NQR_line_MHz": 8.29}, "S14": {"Vzz_1e21_V_per_m2": 9.69, "asymmetry": 0.17, "Vzz_axis": "towards a neighbouring Si", "isotope": "33S", "quadrupole_coupling_size_MHz": 16.3, "highest_NQR_line_MHz": 8.16}}}, "structure": {"cell": {"a": 5.661, "b": 9.808, "c": 9.915, "alpha": 60.73, "beta": 89.61, "gamma": 89.96}, "sites": [["Ag", "1a", 0, 0, 0], ["Y", "1a", 0.2219, 0.2331, 0.6389], ["Y", "1a", 0.224, 0.125, 0.23], ["Y", "1a", 0.2253, 0.6437, 0.1308], ["Y", "1a", 0.7217, 0.7694, 0.3637], ["Y", "1a", 0.7229, 0.8758, 0.7731], ["Y", "1a", 0.7258, 0.3546, 0.8724], ["Si", "1a", 0.1326, 0.6682, 0.6684], ["Si", "1a", 0.638, 0.3315, 0.3329], ["S", "1a", 0.0081, 0.3348, 0.331], ["S", "1a", 0.2379, 0.2541, 0.9099], ["S", "1a", 0.2402, 0.9118, 0.8369], ["S", "1a", 0.2552, 0.8296, 0.2689], ["S", "1a", 0.4871, 0.1053, 0.4746], ["S", "1a", 0.4869, 0.4801, 0.4108], ["S", "1a", 0.4907, 0.4133, 0.1084], ["S", "1a", 0.503, 0.6651, 0.6724], ["S", "1a", 0.7434, 0.1711, 0.7322], ["S", "1a", 0.7585, 0.0917, 0.1609], ["S", "1a", 0.7586, 0.7476, 0.0963], ["S", "1a", 0.9831, 0.587, 0.8928], ["S", "1a", 0.9835, 0.8942, 0.5266], ["S", "1a", 0.9842, 0.5216, 0.5878]], "relaxed_in": "r²SCAN", "starting_structure": "a guess, made by putting other elements into another crystal's structure, and relaxing or resizing it with learned potentials"}, "ground_state": {"method": "r²SCAN", "program": "dft", "energy_above_hull_meV_per_atom": 20, "magnetic_order": "antiferromagnetic"}, "notes_on_the_results": {"notes": ["By Löwdin's projections, S13's p orbital along the axis of Vzz holds 1.38 electrons, and the two across it 1.66 each on average; S14's p orbital along the axis of Vzz holds 1.37 electrons, and the two across it 1.66 each on average; S5's p orbital along the axis of Vzz holds 1.38 electrons, and the two across it 1.66 each on average. These counts move charge from anions to cations, so they compare only between sites with like neighbours, and to about 0.03 electron. In our tests such counts followed large changes of a gradient, but not always those of about 10%.", "Where the asymmetry is near 1, Vzz's sign and axis say little.", "The remaining notes are on the crystal's structure and ground state.", "The crystal's relaxation began in space group P3 with 23 atoms in the primitive cell, and didn't keep that symmetry.", "In r²SCAN, a gap as narrow as this crystal's is often half the real one, or less."]}, "run_times": {"this_property": ["r²SCAN single point with electric field gradients (46 atoms, 48 k-points, spin-polarised): 3.6 min on 16 vCPUs (AMD EPYC).", "r²SCAN single point (46 atoms, 48 k-points, spin-polarised): 4.5 min on 16 vCPUs (AMD EPYC).", "Together these used 2.2 vCPU-hours."]}}